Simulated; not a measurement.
{"formula": "Cs3KAg2Sb2", "space_group": "Pm", "property": "band gap under pressure", "method": {"name": "r²SCAN+rVV10, from cells of slightly less and more volume with the shape and atoms relaxed, at 0 K", "program": "dft", "known_error": "In our tests of r²SCAN on nine mostly stiff crystals without moments, the gap's dE/d ln V was on average 1.0 eV from the measured one and its dE/dP 7 meV per GPa, though a soft crystal's error per GPa can be many times that."}, "notes": ["The slopes leave out spin–orbit coupling, which can change them.", "The remaining notes are on the crystal's structure and ground state.", "The gap in r²SCAN+rVV10 is typically 20 to 30% too narrow, by our tests."], "caution": "Some of these results are doubtful; see the notes after them.", "structure": {"cell": {"a": 6.673, "b": 6.547, "c": 7.472, "beta": 106.61}, "sites": [["Cs", "1a", 0, 0, 0], ["Cs", "1a", 0.3646, 0, 0.6785], ["Cs", "1b", 0.0956, 0.5, 0.3457], ["K", "1b", 0.748, 0.5, 0.6652], ["Ag", "2c", 0.5452, 0.2436, 0.1811], ["Sb", "1a", 0.7916, 0, 0.4418], ["Sb", "1b", 0.3292, 0.5, 0.9144]], "relaxed_in": "r²SCAN+rVV10", "starting_structure": "a calculated one from the Open Quantum Materials Database"}, "values": {"gap_slope_with_pressure_meV_per_GPa": -33.9, "gap_slope_with_log_volume_eV": 0.6, "least_direct_gap_slope_with_log_volume_eV": 0.6, "hydrostatic_bulk_modulus_GPa": 17.7}, "ground_state": {"method": "r²SCAN+rVV10", "program": "dft", "energy_above_hull_meV_per_atom": 12, "band_gap_eV": 1.33, "band_gap_with_spin_orbit_eV": 1.32, "magnetic_order": "none"}, "notes_on_the_results": {"notes": ["With 2% less and more volume (steps of 0.02 in ln V), and the shape and atoms relaxed, the pressure changes by +0.37 and −0.34 GPa, which is a bulk modulus of 17.7 GPa. Each 1% of volume changes a by 0.33%, b by 0.45% and c by 0.26%, and the angles too.", "The r²SCAN+rVV10 gap changes by −13 meV when squeezed and by +11 meV when stretched, so dE/d ln V is 0.60 eV and dE/dP is −33.9 meV per GPa.", "The gap stays direct, so the least direct gap has nearly the same slope.", "A slope of under 1 eV in the volume is within the method's error, so even its sign is unsure."]}, "run_times": {"this_property": ["r²SCAN+rVV10 relaxation in a fixed cell, 9 runs (8 atoms, 120 k-points): from 18 s (1 step) to 37 s (4 steps) on 16 vCPUs (Intel Xeon), summing to 3.8 min.", "r²SCAN+rVV10 single point with band energies, 3 runs (8 atoms, 30 k-points, bands at 49 k-points): 29 to 36 s each on 4 vCPUs (Intel Xeon), summing to 98 s.", "Together these used 68 vCPU-minutes."]}}